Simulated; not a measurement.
{"formula": "Ca2Co5C4", "space_group": "Fmmm", "property": "magnetic ground state among collinear orders", "method": {"name": "r²SCAN", "program": "dft", "known_error": "On metals of V to Ni other than oxides and halides in our tests, it told rightly whether a magnet has a net moment or is an antiferromagnet in 82 of 96, made strong magnets' net moments 14% too large on average, and gave moments to 13 of 22 that have no magnetic order. Its competing phases and elements may have used any of our builds. Put on one zero, their energies agreed within 0.13 meV per atom in nine of ten, but about one magnetic run in fifty ended in another state."}, "notes": ["The moments are spins alone, and a site's is that within a sphere whose radius is about 0.4 of its atom's shortest bond.", "A label such as Co1 counts that element's sites, in the structure's order.", "The polarisation is averaged over about 0.1 eV.", "Moments that are too large can reverse the polarisation's sign, as they do in iron.", "r²SCAN puts the magnetic metals Cr, Fe and Co too low in energy beside many of their compounds, so one that has been made can seem unstable, most of all where that element is among its competing phases.", "In our tests r²SCAN made most magnetic metals' net moments too large, a few by over half. A weak moment can be several times too large, and even a large one may not be real."], "caution": "Some of these results are doubtful; see the notes after them.", "values": {"magnetic_order": "ferrimagnetic", "kind_of_order_is_decided_in_this_method": false, "net_moment_μB_per_formula_unit": 0.74, "magnetisation_T": 0.073, "site_moments_μB": {"Co1": 0.78, "Co2": 0.69, "Co3": -0.56}, "spin_polarisation_at_fermi_level_percent": 10, "list_of_orders": [{"order": "parallel spins (0.3 to 0.8 μB on Co)", "energy_meV_per_magnetic_atom": 0}, {"order": "spins opposed in none of the Co3–Co3 pairs at 2.46 Å and all of the Co1–Co3 pairs at 3.66 Å (0.8 μB on only 3/5 of the Co)", "energy_meV_per_magnetic_atom": 0.9}, {"order": "spins opposed in all of the Co3–Co3 pairs at 2.46 Å, none of the Co2–Co3 pairs at 2.52 Å, none of the Co1–Co2 pairs at 2.66 Å and half of the Co1–Co3 pairs at 3.66 Å (0.7 μB on only 4/5 of the Co)", "energy_meV_per_magnetic_atom": 3.9}, {"order": "the ground state's order (spins opposed in none of the Co2–Co2 pairs at 2.46 Å, none of the Co3–Co3 pairs at 2.46 Å, all of the Co2–Co3 pairs at 2.52 Å, none of the Co1–Co2 pairs at 2.66 Å and all of the Co1–Co3 pairs at 3.66 Å)", "energy_meV_per_magnetic_atom": 7.1}, {"order": "spins opposed in all of the Co2–Co2 pairs at 2.46 Å, all of the Co3–Co3 pairs at 2.46 Å, none of the Co2–Co3 pairs at 2.52 Å, half of the Co1–Co2 pairs at 2.66 Å and half of the Co1–Co3 pairs at 3.66 Å", "energy_meV_per_magnetic_atom": 16.5}]}, "structure": {"cell": {"a": 4.975, "b": 9.499, "c": 9.923}, "sites": [["Ca", "8i", 0, 0, 0.3475], ["Co", "4a", 0, 0, 0], ["Co", "8e", 0.25, 0.25, 0], ["Co", "8f", 0.25, 0.25, 0.25], ["C", "16m", 0, 0.1598, 0.1295]], "relaxed_in": "r²SCAN", "starting_structure": "a calculated one, made by putting other elements into a structure from the Materials Project or the Crystallography Open Database and relaxing it with the learned potential PET-OMat"}, "ground_state": {"method": "r²SCAN", "program": "dft", "energy_above_hull_meV_per_atom": 175}, "notes_on_the_results": {"notes": ["By their coarse meshes of k-points, the list's energies can be several meV off.", "The magnetic order is undecided, since the lowest states are too close to rank with confidence. One of them has opposed spins and no net moment, and the values are for another. Spins are opposed in all of the Co2–Co3 pairs at 2.48 Å and in none of the Co2–Co2 pairs at 2.49 Å.", "This is the lowest state found from 19 collinear starts. The list's distances and energies, per Co, are from rougher runs with fewer k-points, on the structure relaxed from parallel spins. With the two compared states relaxed and with the full k-points, this state lies 1.6 meV per Co below parallel spins. The list leaves out further states, from +14.4 up."]}}